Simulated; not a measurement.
{"formula": "ThH2I2", "space_group": "R-3m", "property": "refractive index and optical absorption", "method": {"name": "r²SCAN+rVV10 by independent particles, moved to HSE06's gap, without excitons, local fields, phonons or spin–orbit coupling", "program": "dft", "known_error": "In our tests on 54 crystals with direct gaps over 1.2 eV, it missed the refractive index measured below the gap by 3% on average, while Abbe numbers were about a quarter too high, and absorption near the edge was often only half the measured."}, "notes": ["Local fields would lower the index and the absorption most for light polarised perpendicular to its layers. In our tests on four layered semiconductors, that index less the one within the layers was 0.2 to 0.6 too high, so a large birefringence may be half the real one, and a small one many times too small or of the wrong sign. If p, d or f levels of I form a band edge, spin–orbit coupling mixes them, which can brighten a weak or forbidden transition, though not one that parity forbids.", "The onsets share the error of HSE06's gap. In our tests on 150 semiconductors to which it gave 1 to 4 eV, HSE06 missed the measured gap by 0.3 eV on average, and was up to about 1 eV too narrow in ionic ones.", "Coordinates of k are in the reciprocal axes of the conventional cell.", "The remaining notes are on the crystal's structure and ground state.", "The gap in r²SCAN+rVV10 is typically 20 to 30% too narrow, by our tests.", "With spin–orbit coupling a gap in r²SCAN+rVV10 is usually too narrow, so it needn't be nearer the real one than the gap without."], "caution": "Some of these results are doubtful; see the notes after them.", "values": {"refractive_index_at_long_wavelengths": 2.43, "electronic_permittivity": 5.88, "refractive_index_at_589_nm": 2.57, "refractive_index_at_589_nm_by_polarisation": {"across c": 2.58, "along c": 2.57}, "birefringence_at_long_wavelengths": 0.004, "birefringence_at_589_nm": 0.01, "abbe_number": 12, "onset_of_direct_absorption_at_1_per_μm_eV": 3.04, "onset_above_band_gap_eV": 0.01, "onset_of_direct_absorption_at_10_per_μm_eV": 3.5, "direct_absorption_at_589_nm_per_μm": 0, "efficiency_of_an_ideal_solar_cell_0.5_μm_thick_by_direct_absorption_percent": 4.0}, "structure": {"cell": {"a": 3.957, "c": 26.714}, "sites": [["Th", "3a", 0, 0, 0], ["H", "6c", 0, 0, 0.3179], ["I", "6c", 0, 0, 0.4235]], "relaxed_in": "r²SCAN+rVV10", "starting_structure": "a calculated one from the Alexandria database"}, "ground_state": {"method": "r²SCAN+rVV10", "program": "dft", "energy_above_hull_meV_per_atom": 14, "magnetic_order": "none"}, "notes_on_the_results": {"notes": ["Every transition is moved up by 0.34 eV, which makes the least direct gap 3.03 eV, as in HSE06. That is also its band gap.", "The transition across r²SCAN+rVV10's least direct gap, at the zone-boundary point k = (0, 0, 1.5), is weak: its Kane energy 2|p|²/m is 0.74 eV, as a mean over polarisations (0.47 across c and 1.3 along c). Several states lie at each end, and the Kane energy is summed over those at one end. The first transition at that point whose mean Kane energy is 1 eV or more lies 1.26 eV higher.", "The polarisations' onsets lie close together: their spread, from where one reaches 1 per μm to where all do, is 0.03 eV.", "Up to 10 eV, the mean ε₂, smoothed by 0.1 eV, has peaks of 12 at 5.6 eV, 11 at 6.3 eV and 5.2 at 9.6 eV.", "Sunlight (AM1.5G) offers 1.7 mA/cm² above the band gap of 3.03 eV, of which a film 500 nm thick on a mirror, with no reflection at its front, absorbs 1.6. With only the radiative loss of a perfect absorber with that gap, a film's efficiency would be 4.0%.", "Spin–orbit coupling, which is left out, narrows the least direct gap by 0.44 eV, and may move the onsets by as much. The Abbe number would be lower, with the edge so near to blue light. A solar cell's efficiency could be far from this one.", "The remaining notes are on the crystal's structure and ground state.", "The crystal lies 14 meV per atom above another structure of this formula, one from our own calculations in space group P-3m1."]}, "run_times": {"this_property": ["HSE06 single point with band energies (5 atoms, 100 k-points, bands at 3 k-points): 12 s on 16 vCPUs (AMD EPYC).", "r²SCAN+rVV10 single point with independent-particle optics, 2 runs (5 atoms, 196 k-points): 13 s (1 k-point for the optics, 23 empty bands) and 2.8 min (35 empty bands, k·p interpolation between the k-points) on 4 vCPUs (AMD EPYC).", "Together these used 15 vCPU-minutes."]}}